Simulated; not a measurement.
{"formula": "K3Bi3NpS8", "space_group": "R-3m", "property": "effective masses", "method": {"name": "r²SCAN+rVV10 without spin–orbit coupling or phonons, as the bare bands' conductivity masses, averaged over each edge's carriers at 300 K", "program": "The DFT code and BoltzTraP2 26.3.1", "known_error": "We have no test on magnets or on bands as narrow as its electrons', whose masses depend strongly on the functional, and whose real carriers often hop as small polarons."}, "notes": ["A carrier's mass is the harmonic mean over directions.", "The distance to the next band is the least at one k-point, among the states within 0.1 eV of the edge.", "The masses are averaged over magnetic domains.", "The moments are held in their order, which a real crystal may have lost at 300 K. Another order, even of nearly the same energy, can halve or double a heavy mass.", "Values are capped at 50 mₑ. A heavier mass is only rough, and the interpolation's noise can make it far too light.", "In reality an actinide's 5f bands are much changed by spin–orbit coupling and by correlation, which are left out, so the figures for any edge that is made of them are only a rough guide.", "The remaining notes are on the crystal's structure and ground state.", "A partly filled 5f shell has several states in r²SCAN, and a calculation can end in one that is up to 0.1 eV per atom above the lowest, with another gap and another ranking of the magnetic orders.", "The ground state's moments on neptunium are the spins alone, without the orbital moments that spin–orbit coupling brings. The real moments on neptunium, and their order, may be quite different, or they may vanish.", "r²SCAN puts the filled 5f levels of neptunium too high and the empty ones too low, so the real gap may be much wider than r²SCAN's.", "With spin–orbit coupling a gap in r²SCAN+rVV10 is usually too narrow, so it needn't be nearer the real one than the gap without.", "r²SCAN+rVV10 can choose the wrong magnetic order, or give one to a crystal that really has none."], "caution": "Some of these results are doubtful; see the notes after them.", "values": {"electron_mass_mₑ": 12, "electron_masses_by_direction_mₑ": {"in the ab plane": 9.6, "along c": 30}, "electron_density_of_states_mass_mₑ": 12, "effective_density_of_conduction_states_at_300_K_per_cm3": 1.1e+21, "distance_to_the_next_conduction_band_of_its_spin_eV": 0.0, "hole_mass_mₑ": 2.2, "hole_masses_by_direction_mₑ": {"in the ab plane": 1.5, "along c": "over 50"}, "hole_density_of_states_mass_mₑ": 4.0, "effective_density_of_valence_states_at_300_K_per_cm3": 2e+20, "distance_to_the_next_valence_band_of_its_spin_eV": 0.19}, "structure": {"cell": {"a": 8.14, "c": 22.256}, "sites": [["K", "9d", 0.5, 0, 0.5], ["Bi", "9e", 0.5, 0, 0], ["Np", "3a", 0, 0, 0], ["S", "6c", 0, 0, 0.2622], ["S", "18h", 0.1599, 0.8401, 0.0675]], "relaxed_in": "r²SCAN+rVV10", "starting_structure": "a calculated one from the Alexandria database"}, "ground_state": {"method": "r²SCAN+rVV10", "program": "dft", "energy_above_hull_meV_per_atom": 2, "magnetic_order": "antiferromagnetic"}, "notes_on_the_results": {"notes": ["Holes: 1.46 mₑ in the ab plane and 1100 along c, with a harmonic mean of 2.19. Their density-of-states mass, with all bands and valleys, is 4.02 mₑ. At the edge's own wavevector, the next band of its spin lies 0.23 eV lower. Among the states within 0.1 eV of the edge, that vertical distance falls to about 0.19 eV.", "HSE06 puts a band edge in another valley, so the masses may differ from these.", "The magnetic cell is twice as large as the crystal's primitive cell. That folds the bands, so the next band can be the same one, brought from another wavevector.", "A check of the slopes at some points suggests that the interpolation makes the electrons about 9% too heavy.", "The remaining notes are on the crystal's structure and ground state.", "The ground state's band edges weren't searched for again with spin–orbit coupling, so its gap with that may be too wide."]}, "run_times": {"this_property": ["r²SCAN+rVV10 single point with band energies, 5 runs (30 atoms, 64 k-points, spin-polarised): from 75 s (bands at 21 k-points) to 21 min (bands at 153 k-points) on 16 vCPUs, summing to 48 min.", "BoltzTraP2, band interpolation and Boltzmann transport (30 atoms, 16 bands, 414 irreducible k-points): 6 s on 4 vCPUs (AMD EPYC).", "Together these used 13 vCPU-hours."]}}